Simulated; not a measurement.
{"material": "α-FeSi₂ on CdSe(000-1)", "family": "semiconductors under one contact", "design": {"semiconductor": "CdSe", "face": "(000-1)", "contact": "alpha-FeSi2"}, "name": "α-FeSi₂ on CdSe(000-1)", "semiconductor": "CdSe", "semiconductor_face": "(000-1)", "contact": "alpha-FeSi2", "contact_structure": "tetragonal", "contact_space_group": "P4/mmm", "spin": "none, so any magnetic order is left out", "terminating_element": null, "segregated_element": null, "method": "Periodic cells of alternating semiconductor and contact, each with two interfaces and its own orientation of the contact, which takes the strain. The learned potential PET-MAD chose each cell's endings and arrangement. Our DFT code then relaxed all but the semiconductor's middle in r²SCAN (PAW, 480 eV). A barrier joins r²SCAN's Fermi level to the bulk's HSE06 band edges through the electrostatic potential in that middle, with spin–orbit coupling in the valence edge. It is the named face's, and the interface energy is the mean of that face's and the opposite one's. The interface energy is against the bulk semiconductor and the strained contact, whose strain energy is the learned potential's, at the chemical potentials given, which are in the middle of any range that is left free, and against the pure element for any added atoms. That with no reservoir has each cell at the potentials that favour it least, of those that the two crystals allow. A relaxation has settled once its forces are under 0.12 eV/Å and the next step promises under 0.03 eV, or once they are under 0.35 eV/Å and two steps have gained under 0.03 eV.", "check_against_measurements": {"summary": "The calculated electron barriers were compared with 84 published values, for cleanly laid metals and a few silicides on 16 semiconductors, and their difference between two semiconductors under one contact was 0.42 eV off (root mean square), or 0.38 eV without two partly finished cases. Diamond, SiC, GaN and ZnO were then set aside, as their barriers had been 0.6 to 1.2 eV off in separate checks of changing the contact, and on the other eleven it was 0.30 eV off, against 0.58 eV for predicting none, with barriers that were 0.16 eV too low on average, and nearly 0.4 eV on ZnS, ZnTe and CdTe. The difference between two contacts on one III–V crystal was worse than predicting none, and so was that between two nitrides or other such compounds on Si or Ge. On Ge, counting a later comparison, six of the seven contacts that were calculated under 0.35 eV measure 0.49 to 0.60. The ordered alloys, InAs, GaSb, AlSb, AlP, BP, BAs, BeTe, CdSe, the polar faces of CdS, compound contacts on any of these but Si and Ge, hole barriers, interface energies and the effect of changing the face are unchecked.", "properties": {"electron barrier": {"bar": "missed, with an error in a change of 0.42 eV, against a bar of 0.40 and 1.50 for predicting no change, once two partly finished cases are counted", "least_change_taken_as_resolved": "0.45 eV"}}, "failed": {"a barrier's change between two contacts on one III–V crystal": "an error in a change of 0.22 eV, against a bar of 0.40 and 0.17 for predicting no change", "a barrier's change between two nitrides or other such compounds on Si or Ge": "an error in a change of 0.36 eV, against a bar of 0.40 and 0.26 for predicting no change"}}, "notes": ["on this polar face the barrier is rough, as the potential's slope in the semiconductor's middle is followed in a straight line to the face", "every interface is clean and at 0 K; the search lets the outer 3 to 4 Å of each crystal mix, which for a reactive metal can take up most or all of the contact, as that may be only 11 Å thick", "the search is short and can miss the lowest arrangement, and the barriers have no image lowering or band bending", "the k-mesh is shifted to leave out the zone's centre, so states at a band's very edge aren't sampled; a negative barrier means that the Fermi level lies in the band, and its size is rough", "VASP supplied the band edges' small steps from the k-mesh to the true extrema, and the spin–orbit shift", "the search could add or remove outer atoms, so the element that meets the contact needn't be the one that usually ends this face"], "caution": "Some of these results are doubtful; see the notes after them.", "electron_barrier_eV": 0.46, "hole_barrier_eV": 0.96, "hse06_band_gap_eV": 1.41, "interface_energy_J_per_m2": 1.63, "interface_energy_with_no_reservoir_J_per_m2": 2.32, "values_are": "means over the cells", "cells_without_a_result": 0, "barrier_standard_error_eV": 0.09, "barrier_standard_error_is": "from these cells' scatter", "chemical_potentials_against_the_elements_eV": {"Cd": -0.76, "Se": -0.76, "Fe": -0.32, "Si": -0.16}, "cells": [{"contact_face": "(001)", "contact_strains_percent": [0.2, -0.8], "area_angstrom2": 114.5, "formula": "Cd49Fe48Se57Si78", "electron_barrier_eV": 0.63, "hole_barrier_eV": 0.79, "interface_energy_J_per_m2": 1.52, "rough_electron_barrier_at_the_opposite_face_eV": -0.3, "k_mesh": [4, 2, 1], "largest_force_eV_per_angstrom": 0.07, "relaxation_settled": true, "thickest_mixed_layer_angstrom": 0.0, "contact_atoms": 126, "contact_atoms_over_3.6_angstrom_from_the_semiconductors": 83, "structure_from_the_learned_potential": {"lattice_angstrom": [[6.519, 3.764, 0.0], [-10.865, 11.292, 0.0], [-2.018, 2.802, 39.505]], "species": ["Si", "Si", "Si", "Si", "Si", "Si", "Si", "Si", "Si", "Si", "Si", "Si", "Si", "Si", "Si", "Si", "Fe", "Fe", "Fe", "Fe", "Fe", "Fe", "Fe", "Fe", "Fe", "Fe", "Fe", "Fe", "Fe", "Fe", "Fe", "Fe", "Se", "Se", "Se", "Se", "Se", "Se", "Se", "Se", "Si", "Cd", "Cd", "Cd", "Cd", "Cd", "Cd", "Cd", "Se", "Se", "Se", "Se", "Se", "Se", "Se", "Cd", "Cd", "Cd", "Cd", "Cd", "Cd", "Cd", "Se", "Se", "Se", "Se", "Se", "Se", "Se", "Cd", "Cd", "Cd", "Cd", "Cd", "Cd", "Cd", "Se", "Se", "Se", "Se", "Se", "Se", "Se", "Cd", "Cd", "Cd", "Cd", "Cd", "Cd", "Cd", "Se", "Se", "Se", "Se", "Se", "Se", "Se", "Cd", "Cd", "Cd", "Cd", "Cd", "Cd", "Cd", "Se", "Se", "Se", "Se", "Se", "Se", "Se", "Cd", "Cd", "Cd", "Cd", "Cd", "Cd", "Cd", "Se", "Se", "Se", "Se", "Se", "Se", "Se", "Cd", "Cd", "Cd", "Cd", "Cd", "Cd", "Se", "Se", "Se", "Se", "Se", "Se", "Se", "Cd", "Si", "Si", "Si", "Si", "Si", "Si", "Si", "Si", "Si", "Si", "Si", "Si", "Si", "Fe", "Fe", "Fe", "Fe", "Fe", "Fe", "Fe", "Fe", "Fe", "Fe", "Fe", "Fe", "Fe", "Fe", "Fe", "Fe", "Si", "Si", "Si", "Si", "Si", "Si", "Si", "Si", "Si", "Si", "Si", "Si", "Si", "Si", "Si", "Si", "Si", "Si", "Si", "Si", "Si", "Si", "Si", "Si", "Si", "Si", "Si", "Si", "Si", "Si", "Si", "Si", "Fe", "Fe", "Fe", "Fe", "Fe", "Fe", "Fe", "Fe", "Fe", "Fe", "Fe", "Fe", "Fe", "Fe", "Fe", "Fe", "Si", "Si", "Si", "Si", "Si", "Si", "Si", "Si", "Si", "Si", "Si", "Si", "Si", "Si", "Si", "Si"], "cartesian_positions_angstrom": [[3.294, 2.846, -14.732], [-2.423, 12.748, -14.731], [-5.68, 10.864, -14.722], [0.034, 0.968, -14.723], [1.377, 6.153, -14.715], [-0.519, 9.434, -14.716], [-1.844, 4.293, -14.708], [-3.738, 7.574, -14.708], [-4.43, 4.991, -14.637], [3.978, 5.448, -14.641], [-6.35, 8.278, -14.642], [-1.187, 6.862, -14.634], [0.718, 3.555, -14.624], [-3.099, 10.165, -14.624], [-8.255, 11.562, -14.614], [-4.998, 13.448, -14.614], [-5.386, 6.613, -13.426], [3.017, 7.113, -13.426], [2.338, 4.51, -13.417], [-1.461, 11.088, -13.416], [-0.915, 2.634, -13.393], [-4.712, 9.208, -13.395], [-7.305, 9.904, -13.39], [4.908, 3.806, -13.39], [1.662, 1.919, -13.388], [-4.042, 11.8, -13.388], [-9.885, 10.619, -13.379], [-6.627, 12.504, -13.378], [0.431, 7.794, -13.366], [-0.244, 5.252, -13.301], [-2.108, 8.482, -13.303], [-2.778, 5.94, -13.299], [-5.696, 10.869, -11.914], [0.03, 0.951, -11.913], [3.259, 2.896, -11.895], [-2.398, 12.693, -11.893], [1.547, 6.116, -11.883], [-0.466, 9.6, -11.884], [-3.911, 7.598, -11.873], [-1.911, 4.133, -11.873], [-1.139, 6.892, -11.862], [-0.263, 7.384, -9.428], [0.007, 0.19, -9.292], [-6.356, 11.214, -9.284], [2.318, 3.634, -9.303], [-2.221, 11.497, -9.311], [-4.248, 7.467, -9.126], [-2.186, 3.889, -9.131], [2.302, 1.151, -8.44], [-6.466, 8.735, -8.44], [-4.378, 12.723, -8.44], [-4.502, 4.937, -8.489], [-2.202, 8.955, -8.423], [4.326, 5.099, -8.439], [0.124, 4.921, -8.424], [2.173, 1.255, -5.757], [-6.519, 8.782, -5.757], [-4.346, 12.546, -5.757], [-4.346, 5.018, -5.757], [-2.173, 8.782, -5.757], [4.346, 5.018, -5.757], [0.0, 5.018, -5.757], [-6.519, 11.292, -4.877], [-4.346, 7.528, -4.877], [-2.173, 11.292, -4.877], [-2.173, 3.764, -4.877], [0.0, 7.528, -4.877], [0.0, 0.0, -4.877], [2.173, 3.764, -4.877], [-6.519, 11.292, -2.212], [-4.346, 7.528, -2.212], [-2.173, 11.292, -2.212], [-2.173, 3.764, -2.212], [0.0, 7.528, -2.212], [0.0, 0.0, -2.212], [2.173, 3.764, -2.212], [2.173, 1.255, -1.332], [-6.519, 8.782, -1.332], [-4.346, 12.546, -1.332], [-4.346, 5.018, -1.332], [-2.173, 8.782, -1.332], [4.346, 5.018, -1.332], [0.0, 5.018, -1.332], [2.173, 1.255, 1.332], [-6.519, 8.782, 1.332], [-4.346, 12.546, 1.332], [-4.346, 5.018, 1.332], [-2.173, 8.782, 1.332], [4.346, 5.018, 1.332], [0.0, 5.018, 1.332], [-6.519, 11.292, 2.212], [-4.346, 7.528, 2.212], [-2.173, 11.292, 2.212], [-2.173, 3.764, 2.212], [0.0, 7.528, 2.212], [0.0, 0.0, 2.212], [2.173, 3.764, 2.212], [-6.519, 11.292, 4.877], [-4.346, 7.528, 4.877], [-2.173, 11.292, 4.877], [-2.173, 3.764, 4.877], [0.0, 7.528, 4.877], [0.0, 0.0, 4.877], [2.173, 3.764, 4.877], [2.173, 1.255, 5.757], [-6.519, 8.782, 5.757], [-4.346, 12.546, 5.757], [-4.346, 5.018, 5.757], [-2.173, 8.782, 5.757], [4.346, 5.018, 5.757], [0.0, 5.018, 5.757], [2.057, 1.157, 8.438], [-6.456, 8.756, 8.402], [-4.46, 12.688, 8.376], [-4.317, 5.008, 8.404], [-2.234, 8.861, 8.382], [4.333, 4.88, 8.462], [0.001, 5.083, 8.476], [-2.228, 11.429, 9.165], [-4.395, 15.053, 9.457], [-0.054, 7.7, 9.289], [-2.148, 3.709, 9.263], [-6.485, 11.218, 9.324], [-4.277, 7.481, 9.364], [2.078, 3.656, 9.471], [-2.66, 12.403, 11.632], [-0.619, 8.842, 11.806], [-5.968, 10.558, 11.888], [-2.002, 3.685, 11.904], [-3.822, 6.953, 11.955], [2.054, 3.036, 12.112], [-6.62, 7.847, 12.283], [-3.232, 9.733, 12.282], [-1.086, 6.197, 12.321], [1.932, 8.069, 12.326], [-5.135, 13.075, 12.376], [-8.683, 11.281, 12.372], [4.158, 4.864, 12.402], [-0.1, 0.57, 13.912], [-3.887, 7.082, 14.576], [0.675, 3.205, 14.615], [-0.62, 8.952, 14.596], [-5.801, 10.378, 14.604], [-3.182, 9.769, 14.612], [1.939, 8.148, 14.62], [-1.179, 6.333, 14.62], [-6.593, 7.814, 14.618], [-1.926, 3.783, 14.63], [3.16, 2.399, 14.65], [-4.986, 12.925, 14.668], [-8.406, 10.994, 14.68], [3.778, 5.014, 14.687], [-2.27, 8.009, 15.978], [-5.502, 6.149, 15.98], [-4.831, 8.699, 15.984], [-2.935, 5.453, 15.987], [-6.738, 12.02, 15.999], [4.795, 3.299, 16.041], [-1.011, 2.151, 16.047], [1.576, 1.446, 16.064], [-7.386, 9.434, 16.06], [-4.184, 11.272, 16.064], [-1.564, 10.572, 16.064], [2.932, 6.648, 16.07], [0.312, 7.355, 16.071], [-0.359, 4.742, 16.079], [2.243, 4.048, 16.106], [-3.475, 13.896, 16.106], [-2.529, 12.249, 17.319], [1.287, 5.701, 17.338], [-0.075, 0.484, 17.343], [-3.883, 7.08, 17.344], [-0.624, 8.965, 17.352], [-1.964, 3.791, 17.357], [-5.791, 10.366, 17.357], [3.18, 2.39, 17.362], [-6.457, 7.782, 17.372], [-3.21, 9.648, 17.371], [1.966, 8.28, 17.376], [0.611, 3.087, 17.378], [-1.309, 6.385, 17.376], [-5.116, 12.952, 17.383], [-8.355, 11.087, 17.387], [3.895, 4.978, 17.387], [-8.358, 11.076, 19.723], [-5.11, 12.954, 19.719], [3.185, 2.368, 19.713], [0.598, 3.076, 19.717], [-0.079, 0.489, 19.7], [3.867, 4.961, 19.721], [1.279, 5.673, 19.693], [-1.308, 6.376, 19.717], [-3.883, 7.075, 19.706], [-1.98, 3.788, 19.71], [1.96, 8.264, 19.719], [-0.62, 8.96, 19.707], [-3.204, 9.655, 19.711], [-5.785, 10.365, 19.71], [-6.456, 7.779, 19.715], [-2.521, 12.248, 19.685], [1.551, 1.43, 21.094], [4.811, 3.311, 21.095], [2.23, 4.02, 21.09], [-0.351, 4.728, 21.088], [-1.029, 2.137, 21.098], [2.909, 6.61, 21.089], [0.326, 7.316, 21.094], [-2.254, 8.018, 21.094], [-4.831, 8.721, 21.096], [-2.932, 5.435, 21.1], [-5.512, 6.139, 21.105], [-1.574, 10.603, 21.087], [-4.152, 11.306, 21.085], [-6.732, 12.013, 21.106], [-7.411, 9.424, 21.097], [-3.474, 13.893, 21.092], [-8.364, 11.074, 22.496], [-5.102, 12.954, 22.501], [3.178, 2.377, 22.462], [0.6, 3.081, 22.502], [-0.08, 0.49, 22.458], [3.858, 4.962, 22.502], [1.279, 5.666, 22.454], [-1.303, 6.376, 22.502], [-3.877, 7.088, 22.471], [-1.979, 3.786, 22.461], [1.958, 8.256, 22.497], [-0.632, 8.963, 22.466], [-3.204, 9.667, 22.49], [-5.772, 10.369, 22.468], [-6.462, 7.786, 22.5], [-2.528, 12.245, 22.462]]}, "structure_relaxed_in_r2scan": {"lattice_angstrom": [[6.519, 3.764, 0.0], [-10.865, 11.292, 0.0], [-2.019, 2.805, 39.553]], "species": ["Si", "Si", "Si", "Si", "Si", "Si", "Si", "Si", "Si", "Si", "Si", "Si", "Si", "Si", "Si", "Si", "Fe", "Fe", "Fe", "Fe", "Fe", "Fe", "Fe", "Fe", "Fe", "Fe", "Fe", "Fe", "Fe", "Fe", "Fe", "Fe", "Se", "Se", "Se", "Se", "Se", "Se", "Se", "Se", "Si", "Cd", "Cd", "Cd", "Cd", "Cd", "Cd", "Cd", "Se", "Se", "Se", "Se", "Se", "Se", "Se", "Cd", "Cd", "Cd", "Cd", "Cd", "Cd", "Cd", "Se", "Se", "Se", "Se", "Se", "Se", "Se", "Cd", "Cd", "Cd", "Cd", "Cd", "Cd", "Cd", "Se", "Se", "Se", "Se", "Se", "Se", "Se", "Cd", "Cd", "Cd", "Cd", "Cd", "Cd", "Cd", "Se", "Se", "Se", "Se", "Se", "Se", "Se", "Cd", "Cd", "Cd", "Cd", "Cd", "Cd", "Cd", "Se", "Se", "Se", "Se", "Se", "Se", "Se", "Cd", "Cd", "Cd", "Cd", "Cd", "Cd", "Cd", "Se", "Se", "Se", "Se", "Se", "Se", "Se", "Cd", "Cd", "Cd", "Cd", "Cd", "Cd", "Se", "Se", "Se", "Se", "Se", "Se", "Se", "Cd", "Si", "Si", "Si", "Si", "Si", "Si", "Si", "Si", "Si", "Si", "Si", "Si", "Si", "Fe", "Fe", "Fe", "Fe", "Fe", "Fe", "Fe", "Fe", "Fe", "Fe", "Fe", "Fe", "Fe", "Fe", "Fe", "Fe", "Si", "Si", "Si", "Si", "Si", "Si", "Si", "Si", "Si", "Si", "Si", "Si", "Si", "Si", "Si", "Si", "Si", "Si", "Si", "Si", "Si", "Si", "Si", "Si", "Si", "Si", "Si", "Si", "Si", "Si", "Si", "Si", "Fe", "Fe", "Fe", "Fe", "Fe", "Fe", "Fe", "Fe", "Fe", "Fe", "Fe", "Fe", "Fe", "Fe", "Fe", "Fe", "Si", "Si", "Si", "Si", "Si", "Si", "Si", "Si", "Si", "Si", "Si", "Si", "Si", "Si", "Si", "Si"], "cartesian_positions_angstrom": [[3.299, 2.845, -14.748], [-2.42, 12.751, -14.748], [-5.684, 10.871, -14.739], [0.038, 0.96, -14.738], [1.376, 6.155, -14.729], [-0.517, 9.431, -14.732], [-1.839, 4.294, -14.718], [-3.734, 7.578, -14.718], [-4.426, 4.991, -14.649], [3.99, 5.446, -14.659], [-6.342, 8.286, -14.661], [-1.181, 6.864, -14.635], [0.725, 3.547, -14.637], [-3.098, 10.171, -14.638], [-8.248, 11.562, -14.62], [-4.992, 13.451, -14.62], [-5.388, 6.624, -13.442], [3.027, 7.104, -13.442], [2.351, 4.509, -13.436], [-1.452, 11.099, -13.437], [-0.908, 2.626, -13.404], [-4.714, 9.22, -13.406], [-7.3, 9.904, -13.396], [4.912, 3.808, -13.394], [1.666, 1.921, -13.39], [-4.037, 11.8, -13.391], [-9.876, 10.62, -13.386], [-6.622, 12.51, -13.386], [0.437, 7.799, -13.348], [-0.239, 5.255, -13.302], [-2.103, 8.483, -13.299], [-2.773, 5.944, -13.28], [-5.702, 10.875, -11.916], [0.034, 0.94, -11.915], [3.257, 2.899, -11.894], [-2.395, 12.688, -11.894], [1.575, 6.098, -11.88], [-0.467, 9.632, -11.879], [-3.925, 7.61, -11.874], [-1.906, 4.114, -11.873], [-1.138, 6.887, -11.875], [-0.29, 7.369, -9.45], [0.01, 0.149, -9.276], [-6.391, 11.235, -9.274], [2.282, 3.673, -9.324], [-2.203, 11.443, -9.328], [-4.281, 7.453, -9.125], [-2.212, 3.867, -9.125], [2.285, 1.18, -8.435], [-6.481, 8.746, -8.429], [-4.36, 12.69, -8.435], [-4.523, 4.924, -8.466], [-2.224, 8.933, -8.399], [4.329, 5.08, -8.429], [0.098, 4.912, -8.4], [2.173, 1.255, -5.757], [-6.519, 8.782, -5.757], [-4.346, 12.546, -5.757], [-4.346, 5.018, -5.757], [-2.173, 8.782, -5.757], [4.346, 5.018, -5.757], [0.0, 5.018, -5.757], [-6.519, 11.292, -4.877], [-4.346, 7.528, -4.877], [-2.173, 11.292, -4.877], [-2.173, 3.764, -4.877], [0.0, 7.528, -4.877], [0.0, 0.0, -4.877], [2.173, 3.764, -4.877], [-6.519, 11.292, -2.212], [-4.346, 7.528, -2.212], [-2.173, 11.292, -2.212], [-2.173, 3.764, -2.212], [0.0, 7.528, -2.212], [0.0, 0.0, -2.212], [2.173, 3.764, -2.212], [2.173, 1.255, -1.332], [-6.519, 8.782, -1.332], [-4.346, 12.546, -1.332], [-4.346, 5.018, -1.332], [-2.173, 8.782, -1.332], [4.346, 5.018, -1.332], [0.0, 5.018, -1.332], [2.173, 1.255, 1.332], [-6.519, 8.782, 1.332], [-4.346, 12.546, 1.332], [-4.346, 5.018, 1.332], [-2.173, 8.782, 1.332], [4.346, 5.018, 1.332], [0.0, 5.018, 1.332], [-6.519, 11.292, 2.212], [-4.346, 7.528, 2.212], [-2.173, 11.292, 2.212], [-2.173, 3.764, 2.212], [0.0, 7.528, 2.212], [0.0, 0.0, 2.212], [2.173, 3.764, 2.212], [-6.519, 11.292, 4.877], [-4.346, 7.528, 4.877], [-2.173, 11.292, 4.877], [-2.173, 3.764, 4.877], [0.0, 7.528, 4.877], [0.0, 0.0, 4.877], [2.173, 3.764, 4.877], [2.173, 1.255, 5.757], [-6.519, 8.782, 5.757], [-4.346, 12.546, 5.757], [-4.346, 5.018, 5.757], [-2.173, 8.782, 5.757], [4.346, 5.018, 5.757], [0.0, 5.018, 5.757], [2.074, 1.151, 8.446], [-6.449, 8.749, 8.41], [-4.448, 12.682, 8.386], [-4.314, 4.998, 8.412], [-2.228, 8.863, 8.393], [4.339, 4.879, 8.47], [0.011, 5.084, 8.481], [-2.219, 11.426, 9.166], [-4.386, 15.053, 9.448], [-0.048, 7.69, 9.283], [-2.136, 3.705, 9.242], [-6.476, 11.218, 9.313], [-4.27, 7.472, 9.34], [2.088, 3.658, 9.452], [-2.648, 12.406, 11.644], [-0.62, 8.873, 11.801], [-5.95, 10.574, 11.899], [-1.993, 3.704, 11.898], [-3.808, 6.916, 11.937], [2.012, 3.039, 12.113], [-6.622, 7.852, 12.3], [-3.224, 9.75, 12.297], [-1.061, 6.192, 12.329], [1.905, 8.002, 12.347], [-5.113, 13.122, 12.386], [-8.664, 11.301, 12.369], [4.105, 4.878, 12.393], [-0.11, 0.596, 13.898], [-3.889, 7.069, 14.523], [0.691, 3.204, 14.6], [-0.634, 8.954, 14.63], [-5.802, 10.372, 14.602], [-3.191, 9.775, 14.624], [1.943, 8.121, 14.637], [-1.181, 6.332, 14.633], [-6.582, 7.816, 14.632], [-1.956, 3.777, 14.646], [3.157, 2.401, 14.65], [-4.983, 12.933, 14.67], [-8.405, 10.998, 14.673], [3.749, 5.004, 14.689], [-2.27, 8.008, 15.961], [-5.508, 6.14, 15.958], [-4.833, 8.706, 15.965], [-2.936, 5.442, 15.975], [-6.738, 12.026, 15.978], [4.786, 3.307, 16.029], [-1.024, 2.142, 16.026], [1.572, 1.444, 16.061], [-7.391, 9.445, 16.055], [-4.187, 11.286, 16.052], [-1.566, 10.578, 16.06], [2.933, 6.629, 16.074], [0.307, 7.347, 16.067], [-0.361, 4.72, 16.063], [2.24, 4.035, 16.108], [-3.471, 13.91, 16.078], [-2.537, 12.26, 17.312], [1.276, 5.691, 17.337], [-0.077, 0.473, 17.328], [-3.888, 7.075, 17.336], [-0.63, 8.963, 17.35], [-1.965, 3.78, 17.353], [-5.786, 10.364, 17.349], [3.177, 2.389, 17.359], [-6.454, 7.781, 17.36], [-3.214, 9.648, 17.361], [1.965, 8.272, 17.368], [0.603, 3.077, 17.374], [-1.32, 6.374, 17.368], [-5.113, 12.963, 17.368], [-8.352, 11.089, 17.38], [3.89, 4.969, 17.389], [-8.359, 11.078, 19.716], [-5.109, 12.959, 19.711], [3.183, 2.374, 19.707], [0.596, 3.08, 19.713], [-0.078, 0.487, 19.691], [3.864, 4.963, 19.72], [1.276, 5.673, 19.69], [-1.309, 6.377, 19.712], [-3.884, 7.079, 19.697], [-1.979, 3.788, 19.705], [1.958, 8.263, 19.712], [-0.622, 8.961, 19.703], [-3.205, 9.658, 19.706], [-5.783, 10.366, 19.702], [-6.456, 7.782, 19.708], [-2.521, 12.253, 19.678], [1.552, 1.432, 21.104], [4.811, 3.314, 21.108], [2.228, 4.022, 21.106], [-0.353, 4.728, 21.105], [-1.028, 2.139, 21.112], [2.909, 6.611, 21.104], [0.326, 7.318, 21.108], [-2.253, 8.021, 21.109], [-4.83, 8.724, 21.112], [-2.933, 5.436, 21.11], [-5.512, 6.14, 21.116], [-1.574, 10.607, 21.098], [-4.154, 11.311, 21.095], [-6.732, 12.017, 21.115], [-7.41, 9.429, 21.107], [-3.473, 13.896, 21.108], [-8.361, 11.073, 22.524], [-5.101, 12.955, 22.531], [3.179, 2.378, 22.488], [0.6, 3.08, 22.536], [-0.08, 0.493, 22.484], [3.857, 4.963, 22.536], [1.279, 5.666, 22.483], [-1.303, 6.375, 22.531], [-3.876, 7.087, 22.501], [-1.98, 3.784, 22.488], [1.958, 8.258, 22.525], [-0.631, 8.963, 22.494], [-3.202, 9.668, 22.526], [-5.772, 10.37, 22.497], [-6.463, 7.786, 22.529], [-2.527, 12.245, 22.49]]}}, {"contact_face": "(001)", "contact_strains_percent": [-0.8, -4.6], "area_angstrom2": 81.8, "formula": "Cd34Fe37Se41Si57", "electron_barrier_eV": 0.55, "hole_barrier_eV": 0.87, "interface_energy_J_per_m2": 1.76, "rough_electron_barrier_at_the_opposite_face_eV": -0.38, "depth_of_the_deepest_atom_whose_bonding_differs_from_the_bulks_angstrom": 3.4, "k_mesh": [4, 4, 1], "largest_force_eV_per_angstrom": 0.065, "relaxation_settled": true, "thickest_mixed_layer_angstrom": 0.0, "contact_atoms": 94, "contact_atoms_over_3.6_angstrom_from_the_semiconductors": 66, "structure_from_the_learned_potential": {"lattice_angstrom": [[6.519, 3.764, 0.0], [-8.692, 7.528, 0.0], [-3.228, -1.558, 39.709]], "species": ["Si", "Si", "Si", "Si", "Si", "Si", "Si", "Si", "Si", "Si", "Si", "Si", "Fe", "Fe", "Fe", "Fe", "Fe", "Fe", "Fe", "Fe", "Fe", "Fe", "Fe", "Fe", "Se", "Se", "Se", "Se", "Se", "Se", "Cd", "Cd", "Cd", "Cd", "Cd", "Se", "Se", "Se", "Se", "Se", "Cd", "Cd", "Cd", "Cd", "Cd", "Se", "Se", "Se", "Se", "Se", "Cd", "Cd", "Cd", "Cd", "Cd", "Se", "Se", "Se", "Se", "Se", "Cd", "Cd", "Cd", "Cd", "Cd", "Se", "Se", "Se", "Se", "Se", "Cd", "Cd", "Cd", "Cd", "Cd", "Se", "Se", "Se", "Se", "Se", "Cd", "Cd", "Cd", "Cd", "Cd", "Se", "Se", "Se", "Se", "Se", "Cd", "Cd", "Cd", "Cd", "Se", "Se", "Se", "Se", "Se", "Fe", "Si", "Si", "Si", "Si", "Si", "Si", "Si", "Si", "Si", "Fe", "Fe", "Fe", "Fe", "Fe", "Fe", "Fe", "Fe", "Fe", "Fe", "Fe", "Fe", "Si", "Si", "Si", "Si", "Si", "Si", "Si", "Si", "Si", "Si", "Si", "Si", "Si", "Si", "Si", "Si", "Si", "Si", "Si", "Si", "Si", "Si", "Si", "Si", "Fe", "Fe", "Fe", "Fe", "Fe", "Fe", "Fe", "Fe", "Fe", "Fe", "Fe", "Fe", "Si", "Si", "Si", "Si", "Si", "Si", "Si", "Si", "Si", "Si", "Si", "Si"], "cartesian_positions_angstrom": [[-3.007, 5.774, -14.785], [-1.193, 2.632, -14.781], [-4.819, 8.913, -14.778], [0.259, 7.659, -14.778], [2.069, 4.517, -14.772], [-1.556, 10.796, -14.77], [-0.466, 5.148, -14.676], [-2.278, 8.288, -14.673], [1.342, 2.01, -14.661], [4.601, 3.895, -14.66], [-5.54, 6.4, -14.666], [2.788, 7.03, -14.668], [-2.098, 4.209, -13.441], [-3.906, 7.341, -13.436], [-0.289, 1.072, -13.41], [2.973, 2.95, -13.41], [-0.65, 9.223, -13.408], [1.159, 6.089, -13.41], [-1.379, 6.712, -13.386], [0.43, 3.579, -13.374], [-3.189, 9.847, -13.372], [3.696, 5.466, -13.368], [-6.441, 7.969, -13.367], [-4.629, 4.836, -13.365], [0.243, 7.649, -11.913], [2.069, 4.5, -11.903], [-1.572, 10.808, -11.901], [-2.988, 5.779, -11.902], [-1.213, 2.684, -11.889], [-4.787, 8.872, -11.887], [-4.364, 7.623, -9.353], [-2.108, 3.716, -9.351], [-8.61, 7.476, -9.259], [2.173, 3.863, -9.263], [0.086, 7.574, -9.233], [2.166, 1.339, -8.439], [-4.256, 5.08, -8.482], [-2.144, 8.742, -8.437], [4.415, 4.98, -8.44], [-0.018, 5.062, -8.437], [2.173, 1.255, -5.757], [-4.346, 5.018, -5.757], [-2.173, 8.782, -5.757], [4.346, 5.018, -5.757], [0.0, 5.018, -5.757], [-4.346, 7.528, -4.877], [-2.173, 3.764, -4.877], [0.0, 7.528, -4.877], [0.0, 0.0, -4.877], [2.173, 3.764, -4.877], [-4.346, 7.528, -2.212], [-2.173, 3.764, -2.212], [0.0, 7.528, -2.212], [0.0, 0.0, -2.212], [2.173, 3.764, -2.212], [2.173, 1.255, -1.332], [-4.346, 5.018, -1.332], [-2.173, 8.782, -1.332], [4.346, 5.018, -1.332], [0.0, 5.018, -1.332], [2.173, 1.255, 1.332], [-4.346, 5.018, 1.332], [-2.173, 8.782, 1.332], [4.346, 5.018, 1.332], [0.0, 5.018, 1.332], [-4.346, 7.528, 2.212], [-2.173, 3.764, 2.212], [0.0, 7.528, 2.212], [0.0, 0.0, 2.212], [2.173, 3.764, 2.212], [-4.346, 7.528, 4.877], [-2.173, 3.764, 4.877], [0.0, 7.528, 4.877], [0.0, 0.0, 4.877], [2.173, 3.764, 4.877], [2.173, 1.255, 5.757], [-4.346, 5.018, 5.757], [-2.173, 8.782, 5.757], [4.346, 5.018, 5.757], [0.0, 5.018, 5.757], [2.15, 1.413, 8.386], [-4.35, 5.026, 8.419], [-2.242, 8.787, 8.45], [4.302, 4.912, 8.421], [0.148, 5.017, 8.403], [-2.105, 3.739, 9.09], [2.186, 3.79, 9.433], [-8.619, 7.536, 9.315], [-0.024, 7.583, 9.351], [-4.481, 7.502, 9.394], [-1.434, 3.398, 11.605], [-0.022, 7.736, 11.95], [-8.37, 7.618, 11.952], [-5.125, 7.254, 11.969], [4.377, 4.778, 12.372], [-2.82, 8.732, 12.425], [0.292, 5.117, 12.465], [2.204, 2.237, 12.592], [-3.458, 4.852, 12.644], [-4.856, 9.191, 14.294], [0.305, 7.99, 14.531], [-8.07, 7.431, 14.602], [-5.508, 6.86, 14.604], [-2.39, 8.644, 14.637], [4.526, 4.357, 14.656], [-0.269, 5.272, 14.673], [-2.962, 5.968, 14.683], [1.406, 2.452, 14.742], [-3.62, 3.516, 14.739], [-1.348, 7.046, 15.894], [-0.63, 9.552, 15.995], [-3.17, 10.182, 16.056], [-0.241, 1.396, 16.077], [1.181, 6.461, 16.068], [-3.882, 7.655, 16.085], [-4.641, 5.188, 16.095], [3.056, 3.249, 16.102], [-6.393, 8.295, 16.129], [-2.051, 4.55, 16.148], [3.741, 5.802, 16.199], [0.48, 3.894, 16.226], [2.112, 4.854, 17.412], [-2.236, 8.608, 17.41], [0.26, 7.986, 17.416], [-8.052, 7.363, 17.43], [-4.762, 9.239, 17.43], [-1.146, 2.955, 17.452], [-2.963, 6.109, 17.451], [-0.426, 5.52, 17.46], [-5.524, 6.732, 17.464], [4.654, 4.22, 17.48], [-3.707, 3.625, 17.481], [1.409, 2.326, 17.5], [1.383, 2.329, 19.824], [-8.042, 7.352, 19.793], [-1.156, 2.961, 19.799], [4.642, 4.213, 19.815], [-4.775, 9.235, 19.79], [-2.968, 6.105, 19.799], [-3.7, 3.596, 19.813], [2.105, 4.846, 19.781], [-5.507, 6.726, 19.805], [0.284, 7.983, 19.784], [-0.435, 5.483, 19.804], [-2.242, 8.608, 19.781], [-0.252, 1.393, 21.223], [-3.148, 10.174, 21.21], [3.732, 5.786, 21.21], [3.009, 3.276, 21.217], [-6.408, 8.293, 21.218], [-4.602, 5.161, 21.214], [1.194, 6.416, 21.207], [0.472, 3.907, 21.207], [-0.618, 9.548, 21.199], [-1.342, 7.045, 21.209], [-2.064, 4.535, 21.21], [-3.874, 7.67, 21.205], [1.378, 2.34, 22.651], [-8.038, 7.352, 22.606], [-1.157, 2.967, 22.607], [4.638, 4.218, 22.65], [-4.778, 9.238, 22.609], [-2.969, 6.104, 22.604], [-3.691, 3.592, 22.642], [2.102, 4.848, 22.602], [-5.503, 6.73, 22.645], [0.289, 7.985, 22.6], [-0.435, 5.475, 22.644], [-2.246, 8.61, 22.647]]}, "structure_relaxed_in_r2scan": {"lattice_angstrom": [[6.519, 3.764, 0.0], [-8.692, 7.528, 0.0], [-3.229, -1.561, 39.726]], "species": ["Si", "Si", "Si", "Si", "Si", "Si", "Si", "Si", "Si", "Si", "Si", "Si", "Fe", "Fe", "Fe", "Fe", "Fe", "Fe", "Fe", "Fe", "Fe", "Fe", "Fe", "Fe", "Se", "Se", "Se", "Se", "Se", "Se", "Cd", "Cd", "Cd", "Cd", "Cd", "Se", "Se", "Se", "Se", "Se", "Cd", "Cd", "Cd", "Cd", "Cd", "Se", "Se", "Se", "Se", "Se", "Cd", "Cd", "Cd", "Cd", "Cd", "Se", "Se", "Se", "Se", "Se", "Cd", "Cd", "Cd", "Cd", "Cd", "Se", "Se", "Se", "Se", "Se", "Cd", "Cd", "Cd", "Cd", "Cd", "Se", "Se", "Se", "Se", "Se", "Cd", "Cd", "Cd", "Cd", "Cd", "Se", "Se", "Se", "Se", "Se", "Cd", "Cd", "Cd", "Cd", "Se", "Se", "Se", "Se", "Se", "Fe", "Si", "Si", "Si", "Si", "Si", "Si", "Si", "Si", "Si", "Fe", "Fe", "Fe", "Fe", "Fe", "Fe", "Fe", "Fe", "Fe", "Fe", "Fe", "Fe", "Si", "Si", "Si", "Si", "Si", "Si", "Si", "Si", "Si", "Si", "Si", "Si", "Si", "Si", "Si", "Si", "Si", "Si", "Si", "Si", "Si", "Si", "Si", "Si", "Fe", "Fe", "Fe", "Fe", "Fe", "Fe", "Fe", "Fe", "Fe", "Fe", "Fe", "Fe", "Si", "Si", "Si", "Si", "Si", "Si", "Si", "Si", "Si", "Si", "Si", "Si"], "cartesian_positions_angstrom": [[-3.001, 5.776, -14.794], [-1.19, 2.638, -14.782], [-4.813, 8.913, -14.778], [0.262, 7.662, -14.775], [2.073, 4.517, -14.775], [-1.554, 10.802, -14.772], [-0.457, 5.154, -14.679], [-2.268, 8.291, -14.675], [1.348, 2.014, -14.661], [4.607, 3.898, -14.662], [-5.538, 6.404, -14.669], [2.793, 7.03, -14.673], [-2.092, 4.216, -13.448], [-3.898, 7.343, -13.444], [-0.284, 1.078, -13.414], [2.981, 2.953, -13.415], [-0.645, 9.23, -13.41], [1.168, 6.091, -13.413], [-1.375, 6.714, -13.393], [0.435, 3.585, -13.38], [-3.181, 9.85, -13.379], [3.702, 5.47, -13.372], [-6.435, 7.971, -13.371], [-4.619, 4.841, -13.382], [0.251, 7.654, -11.916], [2.074, 4.497, -11.899], [-1.572, 10.815, -11.897], [-2.982, 5.783, -11.893], [-1.212, 2.69, -11.886], [-4.78, 8.87, -11.885], [-4.34, 7.578, -9.38], [-2.128, 3.751, -9.392], [-8.648, 7.505, -9.245], [2.178, 3.818, -9.242], [0.062, 7.563, -9.208], [2.183, 1.301, -8.426], [-4.271, 5.064, -8.442], [-2.159, 8.755, -8.426], [4.391, 5.012, -8.427], [-0.018, 5.044, -8.426], [2.173, 1.255, -5.757], [-4.346, 5.018, -5.757], [-2.173, 8.782, -5.757], [4.346, 5.018, -5.757], [0.0, 5.018, -5.757], [-4.346, 7.528, -4.877], [-2.173, 3.764, -4.877], [0.0, 7.528, -4.877], [0.0, 0.0, -4.877], [2.173, 3.764, -4.877], [-4.346, 7.528, -2.212], [-2.173, 3.764, -2.212], [0.0, 7.528, -2.212], [0.0, 0.0, -2.212], [2.173, 3.764, -2.212], [2.173, 1.255, -1.332], [-4.346, 5.018, -1.332], [-2.173, 8.782, -1.332], [4.346, 5.018, -1.332], [0.0, 5.018, -1.332], [2.173, 1.255, 1.332], [-4.346, 5.018, 1.332], [-2.173, 8.782, 1.332], [4.346, 5.018, 1.332], [0.0, 5.018, 1.332], [-4.346, 7.528, 2.212], [-2.173, 3.764, 2.212], [0.0, 7.528, 2.212], [0.0, 0.0, 2.212], [2.173, 3.764, 2.212], [-4.346, 7.528, 4.877], [-2.173, 3.764, 4.877], [0.0, 7.528, 4.877], [0.0, 0.0, 4.877], [2.173, 3.764, 4.877], [2.173, 1.255, 5.757], [-4.346, 5.018, 5.757], [-2.173, 8.782, 5.757], [4.346, 5.018, 5.757], [0.0, 5.018, 5.757], [2.15, 1.405, 8.398], [-4.351, 5.028, 8.436], [-2.235, 8.785, 8.469], [4.304, 4.922, 8.434], [0.138, 5.017, 8.416], [-2.106, 3.741, 9.111], [2.184, 3.792, 9.421], [-8.625, 7.538, 9.315], [-0.021, 7.572, 9.34], [-4.473, 7.508, 9.375], [-1.389, 3.411, 11.63], [-0.032, 7.759, 11.974], [-8.352, 7.644, 11.978], [-5.144, 7.313, 11.975], [4.374, 4.799, 12.397], [-2.786, 8.719, 12.401], [0.349, 5.131, 12.493], [2.199, 2.294, 12.57], [-3.427, 4.912, 12.653], [-4.846, 9.171, 14.281], [0.298, 8.004, 14.551], [-8.054, 7.405, 14.628], [-5.507, 6.848, 14.631], [-2.397, 8.621, 14.636], [4.52, 4.304, 14.673], [-0.292, 5.293, 14.685], [-2.968, 5.99, 14.695], [1.432, 2.428, 14.736], [-3.628, 3.536, 14.739], [-1.355, 7.039, 15.885], [-0.638, 9.547, 16.029], [-3.18, 10.167, 16.026], [-0.24, 1.384, 16.067], [1.178, 6.452, 16.049], [-3.887, 7.661, 16.09], [-4.634, 5.181, 16.079], [3.046, 3.239, 16.104], [-6.385, 8.294, 16.117], [-2.062, 4.544, 16.126], [3.708, 5.784, 16.171], [0.463, 3.872, 16.192], [2.085, 4.839, 17.397], [-2.241, 8.599, 17.408], [0.262, 7.966, 17.408], [-8.066, 7.362, 17.415], [-4.769, 9.241, 17.444], [-1.172, 2.939, 17.422], [-2.957, 6.101, 17.437], [-0.428, 5.506, 17.433], [-5.521, 6.724, 17.458], [4.649, 4.217, 17.45], [-3.713, 3.615, 17.464], [1.4, 2.321, 17.481], [1.378, 2.327, 19.809], [-8.044, 7.351, 19.782], [-1.161, 2.958, 19.777], [4.638, 4.214, 19.797], [-4.776, 9.234, 19.791], [-2.969, 6.105, 19.789], [-3.701, 3.592, 19.798], [2.102, 4.842, 19.765], [-5.506, 6.722, 19.8], [0.284, 7.982, 19.777], [-0.436, 5.478, 19.786], [-2.242, 8.607, 19.782], [-0.255, 1.391, 21.222], [-3.149, 10.175, 21.212], [3.73, 5.784, 21.205], [3.007, 3.275, 21.218], [-6.411, 8.29, 21.214], [-4.6, 5.159, 21.217], [1.193, 6.411, 21.206], [0.47, 3.903, 21.2], [-0.617, 9.547, 21.21], [-1.341, 7.042, 21.214], [-2.065, 4.533, 21.205], [-3.874, 7.667, 21.212], [1.376, 2.336, 22.665], [-8.04, 7.351, 22.62], [-1.159, 2.964, 22.618], [4.635, 4.217, 22.666], [-4.78, 9.236, 22.622], [-2.968, 6.099, 22.62], [-3.692, 3.588, 22.657], [2.099, 4.844, 22.615], [-5.503, 6.727, 22.662], [0.289, 7.98, 22.612], [-0.435, 5.468, 22.658], [-2.247, 8.608, 22.663]]}}, {"contact_face": "(100)", "contact_strains_percent": [3.0, -3.4], "area_angstrom2": 81.8, "formula": "Cd34Fe36Se41Si60", "electron_barrier_eV": 0.43, "hole_barrier_eV": 0.98, "interface_energy_J_per_m2": 1.6, "rough_electron_barrier_at_the_opposite_face_eV": 0.06, "depth_of_the_deepest_atom_whose_bonding_differs_from_the_bulks_angstrom": 3.5, "k_mesh": [4, 4, 1], "largest_force_eV_per_angstrom": 0.057, "relaxation_settled": true, "thickest_mixed_layer_angstrom": 0.0, "contact_atoms": 96, "contact_atoms_over_3.6_angstrom_from_the_semiconductors": 65, "structure_from_the_learned_potential": {"lattice_angstrom": [[6.519, 3.764, 0.0], [-8.692, 7.528, 0.0], [-1.153, -1.966, 41.042]], "species": ["Fe", "Fe", "Fe", "Fe", "Fe", "Fe", "Si", "Si", "Si", "Si", "Si", "Si", "Si", "Si", "Si", "Si", "Si", "Si", "Fe", "Fe", "Fe", "Fe", "Fe", "Fe", "Se", "Se", "Se", "Se", "Se", "Se", "Cd", "Cd", "Cd", "Cd", "Cd", "Se", "Se", "Se", "Se", "Se", "Cd", "Cd", "Cd", "Cd", "Cd", "Se", "Se", "Se", "Se", "Se", "Cd", "Cd", "Cd", "Cd", "Cd", "Se", "Se", "Se", "Se", "Se", "Cd", "Cd", "Cd", "Cd", "Cd", "Se", "Se", "Se", "Se", "Se", "Cd", "Cd", "Cd", "Cd", "Cd", "Se", "Se", "Se", "Se", "Se", "Cd", "Cd", "Cd", "Cd", "Cd", "Se", "Se", "Se", "Se", "Se", "Cd", "Cd", "Cd", "Cd", "Se", "Se", "Se", "Se", "Se", "Fe", "Fe", "Fe", "Fe", "Fe", "Fe", "Si", "Si", "Si", "Si", "Si", "Si", "Si", "Si", "Si", "Si", "Si", "Si", "Fe", "Fe", "Fe", "Fe", "Fe", "Fe", "Si", "Si", "Si", "Si", "Si", "Si", "Si", "Si", "Si", "Si", "Si", "Si", "Fe", "Fe", "Fe", "Fe", "Fe", "Fe", "Si", "Si", "Si", "Si", "Si", "Si", "Si", "Si", "Si", "Si", "Si", "Si", "Fe", "Fe", "Fe", "Fe", "Fe", "Fe", "Si", "Si", "Si", "Si", "Si", "Si", "Si", "Si", "Si", "Si", "Si", "Si"], "cartesian_positions_angstrom": [[-3.66, 6.847, -16.048], [-0.04, 0.581, -16.051], [-1.118, 6.216, -16.043], [1.407, 5.583, -16.026], [3.944, 4.975, -16.028], [-6.197, 7.466, -16.029], [4.826, 3.244, -14.716], [-4.562, 8.529, -14.699], [0.515, 7.326, -14.698], [1.572, 1.662, -14.684], [-2.754, 5.134, -14.67], [-2.042, 7.907, -14.632], [3.074, 6.645, -14.637], [-1.27, 10.175, -14.62], [2.268, 3.926, -14.603], [-5.304, 5.828, -14.543], [-0.97, 2.234, -14.542], [-0.199, 4.561, -14.516], [-0.059, 0.497, -13.443], [-3.642, 6.826, -13.406], [-1.126, 6.269, -13.411], [1.469, 5.772, -13.347], [3.898, 4.832, -13.351], [-6.162, 7.673, -13.335], [0.374, 7.408, -12.03], [5.017, 3.459, -11.849], [-4.525, 8.133, -11.783], [-2.473, 5.812, -11.602], [1.202, 1.069, -11.659], [2.735, 5.483, -11.46], [-0.133, 7.299, -9.361], [2.194, 3.862, -9.204], [-2.123, 11.325, -9.317], [-4.342, 7.466, -9.114], [-2.452, 3.725, -9.586], [2.217, 1.336, -8.373], [-4.514, 4.938, -8.428], [-2.148, 8.795, -8.465], [4.419, 5.077, -8.393], [-0.165, 4.834, -8.47], [2.173, 1.255, -5.757], [-4.346, 5.018, -5.757], [-2.173, 8.782, -5.757], [4.346, 5.018, -5.757], [0.0, 5.018, -5.757], [-4.346, 7.528, -4.877], [-2.173, 3.764, -4.877], [0.0, 7.528, -4.877], [0.0, 0.0, -4.877], [2.173, 3.764, -4.877], [-4.346, 7.528, -2.212], [-2.173, 3.764, -2.212], [0.0, 7.528, -2.212], [0.0, 0.0, -2.212], [2.173, 3.764, -2.212], [2.173, 1.255, -1.332], [-4.346, 5.018, -1.332], [-2.173, 8.782, -1.332], [4.346, 5.018, -1.332], [0.0, 5.018, -1.332], [2.173, 1.255, 1.332], [-4.346, 5.018, 1.332], [-2.173, 8.782, 1.332], [4.346, 5.018, 1.332], [0.0, 5.018, 1.332], [-4.346, 7.528, 2.212], [-2.173, 3.764, 2.212], [0.0, 7.528, 2.212], [0.0, 0.0, 2.212], [2.173, 3.764, 2.212], [-4.346, 7.528, 4.877], [-2.173, 3.764, 4.877], [0.0, 7.528, 4.877], [0.0, 0.0, 4.877], [2.173, 3.764, 4.877], [2.173, 1.255, 5.757], [-4.346, 5.018, 5.757], [-2.173, 8.782, 5.757], [4.346, 5.018, 5.757], [0.0, 5.018, 5.757], [2.244, 1.341, 8.404], [-4.292, 4.855, 8.418], [-2.049, 8.697, 8.43], [4.281, 5.18, 8.399], [-0.138, 5.042, 8.435], [-0.006, 0.034, 8.991], [-2.164, 3.762, 9.458], [-4.314, 7.467, 9.149], [2.119, 3.835, 9.321], [0.046, 7.512, 9.563], [0.177, 0.155, 11.529], [1.834, 3.592, 11.884], [-4.272, 7.265, 11.755], [0.135, 7.456, 12.345], [-3.741, 4.694, 12.412], [-2.266, 8.956, 12.507], [-0.594, 4.813, 12.566], [-6.36, 8.591, 12.728], [4.384, 4.199, 12.994], [-2.253, 4.403, 14.258], [-4.806, 4.841, 14.387], [-0.907, 9.171, 14.396], [-3.332, 9.961, 14.393], [0.251, 3.748, 14.386], [2.8, 2.914, 14.385], [-1.383, 2.632, 15.491], [-5.737, 6.526, 15.54], [1.906, 4.665, 15.56], [-3.202, 5.933, 15.605], [1.114, 1.962, 15.575], [2.641, 6.968, 15.574], [0.086, 7.589, 15.6], [-4.962, 8.83, 15.586], [-8.229, 7.176, 15.601], [4.42, 4.093, 15.6], [-2.479, 8.207, 15.664], [-0.655, 5.331, 15.657], [-2.277, 4.247, 16.987], [2.798, 3.005, 17.012], [-4.809, 4.881, 17.031], [-0.82, 9.283, 17.037], [-3.363, 9.907, 17.028], [0.258, 3.624, 17.027], [1.16, 1.942, 18.302], [-1.374, 2.566, 18.296], [-5.002, 8.842, 18.307], [2.609, 6.953, 18.306], [0.076, 7.584, 18.318], [-2.461, 8.214, 18.323], [-8.247, 7.197, 18.32], [4.424, 4.06, 18.317], [-5.708, 6.566, 18.311], [1.891, 4.68, 18.303], [-0.642, 5.31, 18.32], [-3.18, 5.936, 18.313], [-3.366, 9.899, 19.68], [2.792, 2.999, 19.678], [-0.828, 9.268, 19.689], [0.258, 3.624, 19.684], [-2.274, 4.252, 19.667], [-4.809, 4.876, 19.686], [1.157, 1.937, 21.009], [-1.375, 2.561, 21.006], [-5.0, 8.838, 21.003], [2.61, 6.951, 21.005], [0.074, 7.581, 21.014], [-2.463, 8.21, 21.011], [-8.251, 7.194, 21.01], [4.424, 4.058, 21.012], [-5.713, 6.564, 21.006], [1.889, 4.683, 21.008], [-0.644, 5.31, 21.008], [-3.178, 5.936, 21.008], [-3.367, 9.897, 22.334], [2.79, 2.997, 22.342], [-0.829, 9.271, 22.346], [0.258, 3.625, 22.344], [-2.275, 4.248, 22.332], [-4.811, 4.875, 22.338], [1.154, 1.94, 23.712], [-1.376, 2.562, 23.721], [-5.002, 8.841, 23.689], [2.61, 6.953, 23.702], [0.072, 7.581, 23.714], [-2.466, 8.21, 23.706], [-8.254, 7.193, 23.699], [4.422, 4.059, 23.715], [-5.714, 6.562, 23.688], [1.887, 4.682, 23.705], [-0.644, 5.309, 23.695], [-3.178, 5.932, 23.704]]}, "structure_relaxed_in_r2scan": {"lattice_angstrom": [[6.519, 3.764, 0.0], [-8.692, 7.528, 0.0], [-1.13, -1.965, 41.06]], "species": ["Fe", "Fe", "Fe", "Fe", "Fe", "Fe", "Si", "Si", "Si", "Si", "Si", "Si", "Si", "Si", "Si", "Si", "Si", "Si", "Fe", "Fe", "Fe", "Fe", "Fe", "Fe", "Se", "Se", "Se", "Se", "Se", "Se", "Cd", "Cd", "Cd", "Cd", "Cd", "Se", "Se", "Se", "Se", "Se", "Cd", "Cd", "Cd", "Cd", "Cd", "Se", "Se", "Se", "Se", "Se", "Cd", "Cd", "Cd", "Cd", "Cd", "Se", "Se", "Se", "Se", "Se", "Cd", "Cd", "Cd", "Cd", "Cd", "Se", "Se", "Se", "Se", "Se", "Cd", "Cd", "Cd", "Cd", "Cd", "Se", "Se", "Se", "Se", "Se", "Cd", "Cd", "Cd", "Cd", "Cd", "Se", "Se", "Se", "Se", "Se", "Cd", "Cd", "Cd", "Cd", "Se", "Se", "Se", "Se", "Se", "Fe", "Fe", "Fe", "Fe", "Fe", "Fe", "Si", "Si", "Si", "Si", "Si", "Si", "Si", "Si", "Si", "Si", "Si", "Si", "Fe", "Fe", "Fe", "Fe", "Fe", "Fe", "Si", "Si", "Si", "Si", "Si", "Si", "Si", "Si", "Si", "Si", "Si", "Si", "Fe", "Fe", "Fe", "Fe", "Fe", "Fe", "Si", "Si", "Si", "Si", "Si", "Si", "Si", "Si", "Si", "Si", "Si", "Si", "Fe", "Fe", "Fe", "Fe", "Fe", "Fe", "Si", "Si", "Si", "Si", "Si", "Si", "Si", "Si", "Si", "Si", "Si", "Si"], "cartesian_positions_angstrom": [[-3.684, 6.852, -16.069], [-0.063, 0.579, -16.068], [-1.146, 6.214, -16.062], [1.386, 5.59, -16.031], [3.924, 4.973, -16.041], [-6.219, 7.462, -16.042], [4.805, 3.254, -14.725], [-4.593, 8.518, -14.699], [0.488, 7.316, -14.698], [1.555, 1.652, -14.692], [-2.768, 5.139, -14.688], [-2.062, 7.9, -14.66], [3.054, 6.644, -14.661], [-1.3, 10.184, -14.664], [2.258, 3.94, -14.623], [-5.31, 5.835, -14.587], [-0.979, 2.241, -14.565], [-0.216, 4.586, -14.543], [-0.073, 0.507, -13.47], [-3.663, 6.822, -13.431], [-1.159, 6.27, -13.42], [1.466, 5.769, -13.326], [3.883, 4.853, -13.362], [-6.2, 7.639, -13.319], [0.31, 7.344, -12.012], [5.006, 3.436, -11.929], [-4.515, 8.146, -11.815], [-2.526, 5.722, -11.646], [1.142, 1.143, -11.679], [2.763, 5.518, -11.455], [-0.105, 7.293, -9.31], [2.241, 3.836, -9.209], [-2.075, 11.326, -9.33], [-4.292, 7.43, -9.162], [-2.397, 3.705, -9.573], [2.274, 1.312, -8.371], [-4.477, 4.918, -8.421], [-2.125, 8.798, -8.462], [4.458, 5.059, -8.383], [-0.118, 4.811, -8.466], [2.173, 1.255, -5.757], [-4.346, 5.018, -5.757], [-2.173, 8.782, -5.757], [4.346, 5.018, -5.757], [0.0, 5.018, -5.757], [-4.346, 7.528, -4.877], [-2.173, 3.764, -4.877], [0.0, 7.528, -4.877], [0.0, 0.0, -4.877], [2.173, 3.764, -4.877], [-4.346, 7.528, -2.212], [-2.173, 3.764, -2.212], [0.0, 7.528, -2.212], [0.0, 0.0, -2.212], [2.173, 3.764, -2.212], [2.173, 1.255, -1.332], [-4.346, 5.018, -1.332], [-2.173, 8.782, -1.332], [4.346, 5.018, -1.332], [0.0, 5.018, -1.332], [2.173, 1.255, 1.332], [-4.346, 5.018, 1.332], [-2.173, 8.782, 1.332], [4.346, 5.018, 1.332], [0.0, 5.018, 1.332], [-4.346, 7.528, 2.212], [-2.173, 3.764, 2.212], [0.0, 7.528, 2.212], [0.0, 0.0, 2.212], [2.173, 3.764, 2.212], [-4.346, 7.528, 4.877], [-2.173, 3.764, 4.877], [0.0, 7.528, 4.877], [0.0, 0.0, 4.877], [2.173, 3.764, 4.877], [2.173, 1.255, 5.757], [-4.346, 5.018, 5.757], [-2.173, 8.782, 5.757], [4.346, 5.018, 5.757], [0.0, 5.018, 5.757], [2.25, 1.329, 8.405], [-4.301, 4.86, 8.425], [-2.056, 8.671, 8.444], [4.281, 5.156, 8.402], [-0.13, 5.031, 8.44], [-0.001, 0.012, 8.962], [-2.166, 3.75, 9.431], [-4.323, 7.46, 9.18], [2.125, 3.816, 9.327], [0.048, 7.498, 9.569], [0.104, 0.147, 11.508], [1.897, 3.599, 11.915], [-4.321, 7.245, 11.8], [0.103, 7.483, 12.378], [-3.728, 4.675, 12.392], [-2.304, 8.92, 12.495], [-0.589, 4.769, 12.545], [-6.429, 8.536, 12.748], [4.408, 4.238, 12.987], [-2.26, 4.371, 14.245], [-4.782, 4.834, 14.362], [-0.898, 9.219, 14.36], [-3.326, 9.974, 14.386], [0.234, 3.732, 14.374], [2.797, 2.928, 14.372], [-1.369, 2.632, 15.534], [-5.735, 6.512, 15.554], [1.902, 4.651, 15.568], [-3.186, 5.923, 15.61], [1.149, 1.989, 15.585], [2.636, 6.982, 15.604], [0.079, 7.623, 15.591], [-4.947, 8.849, 15.566], [-8.251, 7.192, 15.603], [4.41, 4.08, 15.612], [-2.476, 8.231, 15.64], [-0.654, 5.328, 15.647], [-2.279, 4.25, 17.001], [2.796, 3.009, 17.026], [-4.81, 4.885, 17.025], [-0.828, 9.278, 17.026], [-3.364, 9.901, 17.042], [0.258, 3.645, 17.032], [1.167, 1.943, 18.292], [-1.365, 2.57, 18.296], [-5.0, 8.844, 18.298], [2.611, 6.96, 18.304], [0.078, 7.592, 18.31], [-2.46, 8.216, 18.312], [-8.256, 7.206, 18.307], [4.423, 4.065, 18.311], [-5.719, 6.573, 18.298], [1.894, 4.688, 18.301], [-0.644, 5.317, 18.316], [-3.185, 5.943, 18.306], [-3.364, 9.905, 19.686], [2.792, 3.0, 19.684], [-0.828, 9.276, 19.684], [0.258, 3.628, 19.687], [-2.276, 4.259, 19.671], [-4.813, 4.882, 19.68], [1.163, 1.942, 21.012], [-1.37, 2.567, 21.006], [-4.995, 8.844, 21.006], [2.612, 6.959, 21.006], [0.077, 7.587, 21.012], [-2.46, 8.216, 21.008], [-8.254, 7.2, 21.011], [4.422, 4.064, 21.012], [-5.716, 6.573, 21.004], [1.889, 4.688, 21.008], [-0.646, 5.316, 21.008], [-3.182, 5.943, 21.005], [-3.364, 9.903, 22.341], [2.793, 3.006, 22.349], [-0.828, 9.276, 22.351], [0.259, 3.632, 22.354], [-2.276, 4.252, 22.338], [-4.811, 4.885, 22.337], [1.165, 1.944, 23.72], [-1.371, 2.57, 23.72], [-4.998, 8.844, 23.689], [2.611, 6.955, 23.704], [0.081, 7.583, 23.71], [-2.465, 8.214, 23.706], [-8.252, 7.2, 23.705], [4.423, 4.062, 23.718], [-5.716, 6.571, 23.69], [1.884, 4.691, 23.711], [-0.649, 5.317, 23.7], [-3.179, 5.939, 23.701]]}}, {"contact_face": "(001)", "contact_strains_percent": [2.9, -5.4], "area_angstrom2": 98.1, "formula": "Cd42Fe42Se49Si68", "electron_barrier_eV": 0.22, "hole_barrier_eV": 1.19, "interface_energy_J_per_m2": 1.63, "rough_electron_barrier_at_the_opposite_face_eV": -0.35, "k_mesh": [4, 2, 1], "largest_force_eV_per_angstrom": 0.054, "relaxation_settled": true, "thickest_mixed_layer_angstrom": 0.0, "contact_atoms": 110, "contact_atoms_over_3.6_angstrom_from_the_semiconductors": 77, "structure_from_the_learned_potential": {"lattice_angstrom": [[-4.346, 7.528, 0.0], [-8.692, -7.528, 0.0], [0.316, -3.287, 39.604]], "species": ["Si", "Si", "Si", "Si", "Si", "Si", "Si", "Si", "Si", "Si", "Si", "Si", "Si", "Si", "Fe", "Fe", "Fe", "Fe", "Fe", "Fe", "Fe", "Fe", "Fe", "Fe", "Fe", "Fe", "Fe", "Fe", "Se", "Se", "Se", "Se", "Se", "Se", "Se", "Cd", "Cd", "Cd", "Cd", "Cd", "Cd", "Se", "Se", "Se", "Se", "Se", "Se", "Cd", "Cd", "Cd", "Cd", "Cd", "Cd", "Se", "Se", "Se", "Se", "Se", "Se", "Cd", "Cd", "Cd", "Cd", "Cd", "Cd", "Se", "Se", "Se", "Se", "Se", "Se", "Cd", "Cd", "Cd", "Cd", "Cd", "Cd", "Se", "Se", "Se", "Se", "Se", "Se", "Cd", "Cd", "Cd", "Cd", "Cd", "Cd", "Se", "Se", "Se", "Se", "Se", "Se", "Cd", "Cd", "Cd", "Cd", "Cd", "Cd", "Se", "Se", "Se", "Se", "Se", "Se", "Cd", "Cd", "Cd", "Cd", "Cd", "Cd", "Se", "Se", "Se", "Se", "Se", "Se", "Si", "Si", "Si", "Si", "Si", "Si", "Si", "Si", "Si", "Si", "Si", "Si", "Fe", "Fe", "Fe", "Fe", "Fe", "Fe", "Fe", "Fe", "Fe", "Fe", "Fe", "Fe", "Fe", "Fe", "Si", "Si", "Si", "Si", "Si", "Si", "Si", "Si", "Si", "Si", "Si", "Si", "Si", "Si", "Si", "Si", "Si", "Si", "Si", "Si", "Si", "Si", "Si", "Si", "Si", "Si", "Si", "Si", "Fe", "Fe", "Fe", "Fe", "Fe", "Fe", "Fe", "Fe", "Fe", "Fe", "Fe", "Fe", "Fe", "Fe", "Si", "Si", "Si", "Si", "Si", "Si", "Si", "Si", "Si", "Si", "Si", "Si", "Si", "Si"], "cartesian_positions_angstrom": [[-7.877, 1.99, -14.737], [-6.014, 5.214, -14.733], [-6.647, -3.382, -14.729], [-9.744, -1.24, -14.727], [-8.506, -6.619, -14.72], [-4.773, -0.161, -14.728], [-2.911, 3.07, -14.72], [-4.158, -2.847, -14.632], [-10.37, 1.456, -14.625], [-2.293, 0.374, -14.618], [-9.123, -3.922, -14.613], [-3.534, 5.752, -14.611], [-7.256, -0.698, -14.622], [-5.394, 2.523, -14.621], [-8.811, 0.383, -13.406], [-6.951, 3.601, -13.405], [-10.672, -2.847, -13.375], [-5.09, 6.824, -13.378], [-7.571, -4.998, -13.375], [-3.843, 1.447, -13.375], [-5.707, -1.776, -13.377], [-9.43, 3.065, -13.377], [-3.22, -1.246, -13.367], [-11.291, -0.159, -13.361], [-1.363, 1.99, -13.36], [-8.197, -2.3, -13.357], [-4.471, 4.139, -13.357], [-6.333, 0.919, -13.358], [-6.63, -3.396, -11.904], [-4.768, -0.158, -11.902], [-8.509, -6.638, -11.89], [-7.895, 2.0, -11.894], [-2.901, 3.091, -11.884], [-6.047, 5.173, -11.877], [-9.723, -1.18, -11.872], [-6.485, 3.879, -9.35], [-2.261, 3.687, -9.278], [-8.673, -7.415, -9.277], [-8.74, -0.067, -9.353], [-4.465, 0.004, -9.222], [-6.537, -3.722, -9.238], [-10.82, 1.296, -8.445], [-4.348, -2.507, -8.44], [-8.768, -2.564, -8.44], [-6.61, 1.33, -8.483], [-4.316, 5.114, -8.448], [-2.236, 1.191, -8.428], [-10.865, 1.255, -5.757], [-4.346, -2.509, -5.757], [-8.692, -2.509, -5.757], [-6.519, 1.255, -5.757], [-4.346, 5.018, -5.757], [-2.173, 1.255, -5.757], [-8.692, 0.0, -4.877], [-6.519, 3.764, -4.877], [-6.519, -3.764, -4.877], [-4.346, 0.0, -4.877], [-10.865, -3.764, -4.877], [0.0, 0.0, -4.877], [-8.692, 0.0, -2.212], [-6.519, 3.764, -2.212], [-6.519, -3.764, -2.212], [-4.346, 0.0, -2.212], [-10.865, -3.764, -2.212], [0.0, 0.0, -2.212], [-10.865, 1.255, -1.332], [-4.346, -2.509, -1.332], [-8.692, -2.509, -1.332], [-6.519, 1.255, -1.332], [-4.346, 5.018, -1.332], [-2.173, 1.255, -1.332], [-10.865, 1.255, 1.332], [-4.346, -2.509, 1.332], [-8.692, -2.509, 1.332], [-6.519, 1.255, 1.332], [-4.346, 5.018, 1.332], [-2.173, 1.255, 1.332], [-8.692, 0.0, 2.212], [-6.519, 3.764, 2.212], [-6.519, -3.764, 2.212], [-4.346, 0.0, 2.212], [-10.865, -3.764, 2.212], [0.0, 0.0, 2.212], [-8.692, 0.0, 4.877], [-6.519, 3.764, 4.877], [-6.519, -3.764, 4.877], [-4.346, 0.0, 4.877], [-10.865, -3.764, 4.877], [0.0, 0.0, 4.877], [-10.865, 1.255, 5.757], [-4.346, -2.509, 5.757], [-8.692, -2.509, 5.757], [-6.519, 1.255, 5.757], [-4.346, 5.018, 5.757], [-2.173, 1.255, 5.757], [-10.816, 1.36, 8.382], [-4.357, -2.527, 8.4], [-8.713, -2.38, 8.444], [-6.478, 1.337, 8.395], [-4.158, 4.81, 8.4], [-2.236, 1.164, 8.415], [-4.286, 7.431, 8.95], [-6.456, 3.887, 9.345], [-6.608, -3.722, 9.357], [-8.656, 0.209, 9.368], [-4.442, -0.074, 9.368], [-10.692, -3.934, 9.498], [-4.28, 7.242, 11.502], [-8.128, 1.251, 11.91], [-5.069, -0.773, 11.933], [-6.105, 4.483, 11.966], [-7.101, -4.03, 11.991], [-1.738, 2.862, 12.177], [-4.444, -3.464, 12.299], [-7.839, -1.433, 12.357], [-5.437, 1.916, 12.358], [-10.877, 0.889, 12.393], [-2.327, 0.135, 12.398], [-3.394, 4.978, 12.515], [-8.194, 1.393, 14.592], [-4.995, -0.699, 14.606], [-4.462, -3.444, 14.62], [-7.564, -1.31, 14.63], [-6.262, 4.678, 14.628], [-7.066, -4.018, 14.653], [-5.547, 1.962, 14.668], [-10.846, 0.841, 14.708], [-9.555, -4.653, 14.719], [-2.427, -0.046, 14.742], [-3.819, 5.138, 14.782], [-10.088, -1.855, 14.777], [-7.25, 3.002, 16.008], [-6.638, 0.316, 16.012], [-3.523, -1.848, 16.022], [-6.008, -2.367, 16.022], [-9.732, 2.481, 16.022], [-9.112, -0.19, 16.045], [-8.488, -2.876, 16.095], [-4.139, 0.819, 16.117], [-5.386, 6.22, 16.134], [-4.775, 3.55, 16.142], [-7.878, -5.549, 16.157], [-11.591, -0.749, 16.161], [-10.969, -3.413, 16.2], [-1.656, 1.407, 16.253], [-8.176, 1.413, 17.392], [-5.072, -0.761, 17.399], [-4.446, -3.441, 17.405], [-6.315, 4.614, 17.419], [-3.223, 2.466, 17.43], [-8.801, -7.206, 17.436], [-6.93, -3.963, 17.426], [-7.553, -1.268, 17.426], [-5.692, 1.918, 17.425], [-10.666, 0.885, 17.448], [-10.046, -1.795, 17.461], [-2.585, -0.258, 17.471], [-9.424, -4.474, 17.495], [-3.844, 5.165, 17.502], [-10.044, -1.826, 19.802], [-3.838, 5.157, 19.819], [-6.321, 4.613, 19.781], [-5.7, 1.924, 19.774], [-8.182, 1.394, 19.76], [-10.664, 0.86, 19.787], [-8.801, -7.215, 19.786], [-2.593, -0.238, 19.799], [-4.456, -3.448, 19.764], [-6.94, -3.978, 19.78], [-9.424, -4.511, 19.812], [-3.219, 2.465, 19.782], [-5.076, -0.766, 19.766], [-7.561, -1.292, 19.776], [-11.597, -0.752, 21.188], [-5.389, 6.229, 21.19], [-3.526, -1.841, 21.175], [-7.251, 3.003, 21.161], [-9.732, 2.472, 21.165], [-7.87, -5.594, 21.178], [-1.663, 1.39, 21.18], [-4.147, 0.849, 21.171], [-6.007, -2.37, 21.16], [-8.49, -2.901, 21.184], [-10.977, -3.445, 21.192], [-4.768, 3.538, 21.18], [-6.63, 0.317, 21.162], [-9.112, -0.212, 21.17], [-10.043, -1.825, 22.596], [-3.837, 5.156, 22.56], [-6.321, 4.614, 22.595], [-5.699, 1.927, 22.546], [-8.18, 1.399, 22.585], [-10.663, 0.864, 22.55], [-8.802, -7.206, 22.599], [-2.596, -0.22, 22.556], [-4.456, -3.447, 22.547], [-6.935, -3.981, 22.591], [-9.421, -4.522, 22.554], [-3.215, 2.464, 22.598], [-5.076, -0.76, 22.59], [-7.556, -1.289, 22.546]]}, "structure_relaxed_in_r2scan": {"lattice_angstrom": [[-4.346, 7.528, 0.0], [-8.692, -7.528, 0.0], [0.322, -3.283, 39.642]], "species": ["Si", "Si", "Si", "Si", "Si", "Si", "Si", "Si", "Si", "Si", "Si", "Si", "Si", "Si", "Fe", "Fe", "Fe", "Fe", "Fe", "Fe", "Fe", "Fe", "Fe", "Fe", "Fe", "Fe", "Fe", "Fe", "Se", "Se", "Se", "Se", "Se", "Se", "Se", "Cd", "Cd", "Cd", "Cd", "Cd", "Cd", "Se", "Se", "Se", "Se", "Se", "Se", "Cd", "Cd", "Cd", "Cd", "Cd", "Cd", "Se", "Se", "Se", "Se", "Se", "Se", "Cd", "Cd", "Cd", "Cd", "Cd", "Cd", "Se", "Se", "Se", "Se", "Se", "Se", "Cd", "Cd", "Cd", "Cd", "Cd", "Cd", "Se", "Se", "Se", "Se", "Se", "Se", "Cd", "Cd", "Cd", "Cd", "Cd", "Cd", "Se", "Se", "Se", "Se", "Se", "Se", "Cd", "Cd", "Cd", "Cd", "Cd", "Cd", "Se", "Se", "Se", "Se", "Se", "Se", "Cd", "Cd", "Cd", "Cd", "Cd", "Cd", "Se", "Se", "Se", "Se", "Se", "Se", "Si", "Si", "Si", "Si", "Si", "Si", "Si", "Si", "Si", "Si", "Si", "Si", "Fe", "Fe", "Fe", "Fe", "Fe", "Fe", "Fe", "Fe", "Fe", "Fe", "Fe", "Fe", "Fe", "Fe", "Si", "Si", "Si", "Si", "Si", "Si", "Si", "Si", "Si", "Si", "Si", "Si", "Si", "Si", "Si", "Si", "Si", "Si", "Si", "Si", "Si", "Si", "Si", "Si", "Si", "Si", "Si", "Si", "Fe", "Fe", "Fe", "Fe", "Fe", "Fe", "Fe", "Fe", "Fe", "Fe", "Fe", "Fe", "Fe", "Fe", "Si", "Si", "Si", "Si", "Si", "Si", "Si", "Si", "Si", "Si", "Si", "Si", "Si", "Si"], "cartesian_positions_angstrom": [[-7.879, 1.99, -14.747], [-6.014, 5.21, -14.736], [-6.649, -3.383, -14.729], [-9.745, -1.233, -14.731], [-8.506, -6.624, -14.722], [-4.773, -0.158, -14.73], [-2.91, 3.076, -14.721], [-4.163, -2.842, -14.635], [-10.374, 1.46, -14.628], [-2.295, 0.378, -14.62], [-9.123, -3.921, -14.613], [-3.536, 5.755, -14.608], [-7.257, -0.698, -14.625], [-5.393, 2.525, -14.622], [-8.813, 0.388, -13.414], [-6.958, 3.602, -13.415], [-10.67, -2.844, -13.378], [-5.098, 6.827, -13.38], [-7.576, -4.998, -13.378], [-3.843, 1.452, -13.38], [-5.709, -1.773, -13.383], [-9.428, 3.065, -13.38], [-3.219, -1.245, -13.366], [-11.29, -0.155, -13.361], [-1.363, 1.991, -13.355], [-8.199, -2.297, -13.354], [-4.472, 4.14, -13.355], [-6.337, 0.922, -13.363], [-6.631, -3.401, -11.902], [-4.765, -0.157, -11.9], [-8.511, -6.651, -11.882], [-7.9, 2.0, -11.878], [-2.896, 3.099, -11.876], [-6.053, 5.159, -11.867], [-9.718, -1.169, -11.859], [-6.516, 3.837, -9.396], [-2.228, 3.724, -9.268], [-8.684, -7.463, -9.265], [-8.733, -0.025, -9.425], [-4.441, 0.008, -9.206], [-6.544, -3.742, -9.215], [-10.828, 1.275, -8.426], [-4.347, -2.512, -8.422], [-8.75, -2.526, -8.422], [-6.603, 1.316, -8.449], [-4.342, 5.076, -8.428], [-2.222, 1.211, -8.413], [-10.865, 1.255, -5.757], [-4.346, -2.509, -5.757], [-8.692, -2.509, -5.757], [-6.519, 1.255, -5.757], [-4.346, 5.018, -5.757], [-2.173, 1.255, -5.757], [-8.692, 0.0, -4.877], [-6.519, 3.764, -4.877], [-6.519, -3.764, -4.877], [-4.346, 0.0, -4.877], [-10.865, -3.764, -4.877], [0.0, 0.0, -4.877], [-8.692, 0.0, -2.212], [-6.519, 3.764, -2.212], [-6.519, -3.764, -2.212], [-4.346, 0.0, -2.212], [-10.865, -3.764, -2.212], [0.0, 0.0, -2.212], [-10.865, 1.255, -1.332], [-4.346, -2.509, -1.332], [-8.692, -2.509, -1.332], [-6.519, 1.255, -1.332], [-4.346, 5.018, -1.332], [-2.173, 1.255, -1.332], [-10.865, 1.255, 1.332], [-4.346, -2.509, 1.332], [-8.692, -2.509, 1.332], [-6.519, 1.255, 1.332], [-4.346, 5.018, 1.332], [-2.173, 1.255, 1.332], [-8.692, 0.0, 2.212], [-6.519, 3.764, 2.212], [-6.519, -3.764, 2.212], [-4.346, 0.0, 2.212], [-10.865, -3.764, 2.212], [0.0, 0.0, 2.212], [-8.692, 0.0, 4.877], [-6.519, 3.764, 4.877], [-6.519, -3.764, 4.877], [-4.346, 0.0, 4.877], [-10.865, -3.764, 4.877], [0.0, 0.0, 4.877], [-10.865, 1.255, 5.757], [-4.346, -2.509, 5.757], [-8.692, -2.509, 5.757], [-6.519, 1.255, 5.757], [-4.346, 5.018, 5.757], [-2.173, 1.255, 5.757], [-10.817, 1.361, 8.398], [-4.363, -2.54, 8.418], [-8.72, -2.374, 8.455], [-6.481, 1.336, 8.414], [-4.163, 4.816, 8.416], [-2.24, 1.161, 8.43], [-4.288, 7.434, 8.945], [-6.457, 3.879, 9.321], [-6.62, -3.721, 9.335], [-8.665, 0.196, 9.346], [-4.439, -0.076, 9.343], [-10.704, -3.926, 9.464], [-4.275, 7.256, 11.509], [-8.096, 1.294, 11.925], [-5.081, -0.775, 11.942], [-6.11, 4.527, 11.981], [-7.171, -4.045, 12.002], [-1.638, 2.879, 12.179], [-4.464, -3.478, 12.291], [-7.851, -1.416, 12.361], [-5.405, 1.926, 12.378], [-10.856, 0.879, 12.405], [-2.324, 0.11, 12.402], [-3.357, 4.981, 12.512], [-8.191, 1.393, 14.586], [-5.007, -0.736, 14.597], [-4.465, -3.46, 14.629], [-7.575, -1.298, 14.642], [-6.262, 4.67, 14.622], [-7.05, -4.005, 14.652], [-5.546, 1.951, 14.686], [-10.838, 0.837, 14.721], [-9.546, -4.631, 14.72], [-2.433, -0.081, 14.74], [-3.82, 5.146, 14.762], [-10.088, -1.858, 14.752], [-7.245, 2.998, 15.997], [-6.63, 0.309, 16.017], [-3.513, -1.855, 16.018], [-6.012, -2.371, 16.023], [-9.743, 2.478, 16.026], [-9.121, -0.198, 16.038], [-8.504, -2.879, 16.093], [-4.124, 0.798, 16.097], [-5.376, 6.21, 16.127], [-4.771, 3.561, 16.13], [-7.893, -5.54, 16.14], [-11.591, -0.764, 16.157], [-10.981, -3.41, 16.191], [-1.661, 1.404, 16.227], [-8.176, 1.407, 17.396], [-5.072, -0.762, 17.403], [-4.446, -3.449, 17.405], [-6.312, 4.609, 17.421], [-3.227, 2.454, 17.424], [-8.807, -7.198, 17.431], [-6.935, -3.974, 17.431], [-7.56, -1.275, 17.426], [-5.687, 1.91, 17.416], [-10.675, 0.881, 17.442], [-10.056, -1.803, 17.465], [-2.581, -0.269, 17.465], [-9.438, -4.478, 17.488], [-3.845, 5.162, 17.502], [-10.046, -1.821, 19.805], [-3.837, 5.162, 19.816], [-6.317, 4.619, 19.782], [-5.696, 1.932, 19.772], [-8.181, 1.398, 19.766], [-10.667, 0.862, 19.787], [-8.802, -7.205, 19.786], [-2.591, -0.229, 19.797], [-4.455, -3.441, 19.768], [-6.939, -3.974, 19.784], [-9.426, -4.51, 19.809], [-3.216, 2.467, 19.782], [-5.076, -0.76, 19.771], [-7.561, -1.288, 19.778], [-11.597, -0.748, 21.204], [-5.39, 6.234, 21.205], [-3.526, -1.835, 21.194], [-7.251, 3.008, 21.178], [-9.731, 2.474, 21.182], [-7.87, -5.589, 21.192], [-1.664, 1.395, 21.198], [-4.147, 0.853, 21.186], [-6.007, -2.366, 21.18], [-8.49, -2.899, 21.196], [-10.977, -3.441, 21.205], [-4.768, 3.542, 21.195], [-6.629, 0.323, 21.18], [-9.11, -0.209, 21.19], [-10.044, -1.823, 22.629], [-3.838, 5.158, 22.594], [-6.322, 4.618, 22.629], [-5.699, 1.931, 22.579], [-8.181, 1.402, 22.619], [-10.663, 0.866, 22.585], [-8.804, -7.204, 22.635], [-2.597, -0.216, 22.59], [-4.457, -3.444, 22.581], [-6.937, -3.979, 22.625], [-9.423, -4.518, 22.588], [-3.216, 2.467, 22.634], [-5.077, -0.757, 22.624], [-7.556, -1.288, 22.576]]}}], "notes_on_the_results": {"notes": ["in cells 1, 2, 3 and 4 the two interfaces together are rich in the semiconductor's anions, as the search could choose among a face's endings and add atoms; a real contact with fewer to draw on could have another barrier", "the search could add or remove atoms at the chemical potentials given, as if from a reservoir, and the interface energy includes what that gained; had the two crystals been their only source, with pure elements left over, the same cells would give 2.32 J/m², or less if those elements reacted in turn", "the calculated gap is 0.2 to 0.4 eV narrower than the measured one"]}, "run_times": ["structure search with the learned potential PET-MAD, 4 runs (169 to 232 atoms): 961 to 1,681 s each on 16 vCPUs (AMD EPYC).", "r²SCAN relaxation in our DFT code (232 atoms): 538 s on 60 vCPUs (Intel Xeon).", "r²SCAN single point in our DFT code (232 atoms): 1,347 s on 60 vCPUs (Intel Xeon).", "r²SCAN relaxation in our DFT code, 3 runs (169 to 201 atoms): 329 to 496 s each on 16 vCPUs (AMD EPYC, Intel Xeon).", "r²SCAN single point in our DFT code, 3 runs (169 to 201 atoms): 132 to 352 s each on 60 vCPUs (AMD EPYC, Intel Xeon)."]}